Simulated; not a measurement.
{"formula": "LiAgAl2Se4", "space_group": "I-4", "property": "band gap", "method": {"name": "HSE06, without phonons or spin–orbit coupling, but for the values that name the coupling", "program": "dft", "known_error": "In our tests on 80 compounds of Cu or Ag, HSE06 missed the measured gap by 0.35 eV on average, and was usually too narrow."}, "notes": ["HSE06's band edges were sought on its k-mesh, at points where the ground state's bands lie at or near their edges, and where its own levels pointed to a narrower gap. So a place that symmetry doesn't fix is usually taken from those bands, and is only rough.", "Coordinates of k are in the reciprocal axes of the conventional cell."], "values": {"band_gap_eV": 3.13, "gap_type": "indirect", "valence_top_at": "near k = (0.04, 0.62, 0)", "conduction_bottom_at": "Γ", "least_direct_gap_eV": 3.18, "least_direct_gap_at": "Γ", "band_gap_with_spin_orbit_eV": 3.12}, "structure": {"cell": {"a": 5.94, "c": 10.84}, "sites": [["Li", "2a", 0, 0, 0], ["Ag", "2c", 0, 0.5, 0.25], ["Al", "2b", 0, 0, 0.5], ["Al", "2d", 0, 0.5, 0.75], ["Se", "8g", 0.2193, 0.2571, 0.6209]], "relaxed_in": "r²SCAN", "starting_structure": "a calculated one, made by putting other elements into a structure from the Materials Project or the Crystallography Open Database and relaxing it with the learned potential PET-OMat"}, "ground_state": {"method": "r²SCAN", "program": "dft", "energy_above_hull_meV_per_atom": 0, "band_gap_eV": 2.61, "magnetic_order": "none"}, "notes_on_the_results": {"notes": ["The gap with spin–orbit coupling is HSE06's, less the 0.01 eV that the coupling takes from the gap in r²SCAN on this structure."]}, "run_times": {"this_property": ["HSE06 single point with band energies (8 atoms, 4×4×4 k-mesh, bands at 1 k-point): 22 s on 16 vCPUs (Intel Xeon).", "r²SCAN+SOC single point with band energies (8 atoms, 4×4×4 k-mesh, with a search for the band edges over many further k-points): 9 s on 16 vCPUs (AMD EPYC).", "Together these used 8.3 vCPU-minutes.", "Of these, the runs added for a study of the band edges with spin–orbit coupling (methods run: r²SCAN+SOC) used 2.4 vCPU-minutes.", "A calculation may also rest on runs that weren't added for it."]}}